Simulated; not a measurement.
{"formula": "K4Bi2O5", "space_group": "P-1", "property": "Bader charges", "method": {"name": "r²SCAN, with Bader's analysis of the density", "program": "our DFT code", "known_error": "In our tests on over 100 crystals, our DFT code's and VASP's mean charges of an element differed by 0.01 e in the median, and by about 0.3 e at most, in perchlorates, where our DFT code's match a calculation with all the electrons."}, "notes": ["Sites are numbered by element in the order of the structure's list, and are given only where an element's atoms differ by 0.05 e or more.", "A Bader charge is not an oxidation state: in a salt it's usually smaller, and in an alloy it also counts how the atoms share the space.", "Our own script averages the atoms' charges, and gives any maximum of the density on a bond between two like atoms of a non-metal or metalloid to those atoms.", "The values leave out spin–orbit coupling."], "values": {"mean_charges_e": {"K": 0.83, "Bi": 1.57, "O": -1.29}, "charges_of_unlike_sites_e": {"Bi1": 1.52, "Bi2": 1.63}, "mean_basin_volumes_Å3": {"K": 20.3, "Bi": 27.4, "O": 18.2}}, "structure": {"cell": {"a": 5.702, "b": 9.52, "c": 9.787, "alpha": 106.47, "beta": 105.15, "gamma": 106.38}, "sites": [["K", "2i", 0.1008, 0.0079, 0.1847], ["K", "2i", 0.1077, 0.7009, 0.543], ["K", "2i", 0.1298, 0.3784, 0.8665], ["K", "2i", 0.3764, 0.7862, 0.9511], ["Bi", "2i", 0.3579, 0.4569, 0.2703], ["Bi", "2i", 0.3966, 0.1175, 0.6246], ["O", "2i", 0.1507, 0.2491, 0.0796], ["O", "2i", 0.2472, 0.8832, 0.3918], ["O", "2i", 0.2743, 0.5413, 0.6995], ["O", "2i", 0.3711, 0.9945, 0.7637], ["O", "2i", 0.3803, 0.6273, 0.1679]], "relaxed_in": "r²SCAN", "starting_structure": "a calculated one from the Materials Project"}, "ground_state": {"method": "r²SCAN", "program": "our DFT code", "energy_above_hull_meV_per_atom": 3, "magnetic_order": "none"}, "notes_on_the_results": {"notes": ["The remaining notes are on the crystal's structure and ground state.", "Without spin–orbit coupling, a wide gap in r²SCAN of an oxide of Bi is typically within about 10% of the measured edge of absorption."]}, "run_times": {"this_property": ["Our DFT code, r²SCAN single point with Bader charges (22 atoms, 96 k-points): 19 s on 16 vCPUs (AMD EPYC)."]}}